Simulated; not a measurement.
{"title": "Diffusion of Si through Zr, as an interstitial", "series": ["Guests in Zr, between the sites", "Si in elemental metals, between the sites"], "method": "Plane-wave PAW DFT in our DFT code, in a neutral periodic cell of the ideal crystal, of fixed size, at 0 K, with no zero-point energy or spin–orbit coupling. The learned potential PET-MAD-S 1.6 proposed starting structures, and gives none of the values. r²SCAN relaxed them with quicker settings: a 2×2×2 k-mesh, a smearing of 0.2 eV, coarser grids, larger cores for a host's late metals, and plane waves that fade out around 390 eV. r²SCAN's energies are single points at those structures, on a 5×5×4 mesh (interpolated from a coarser one) with that cutoff at 390 eV and a search for lower electronic and magnetic states, and are extrapolated from a smearing of 0.1 eV to none. PBEsol, RPBE and optB86b-vdW gave single points on the coarse mesh, with spin only where r²SCAN has moments and with those structures stretched to each one's own lattice, and take r²SCAN's correction for the mesh.", "search": "The potential found 2 forms and tried 49 paths between them. r²SCAN then made 9 relaxations, screened the saddles that could matter by single points, and made 10 climbing-image elastic bands, from bent starts. No saddle's vibrations were calculated. The search lets the guest push out a host atom that stays near, but adds no other defect to the ideal crystal. This is diffusion through the perfect lattice, while in a real film grain boundaries are often much faster.", "definitions": "The migration barrier is the highest saddle of the lowest path found on which the guest can travel without end, over the defect's lowest form. The highest saddle over the guest's own element is the solution energy plus the barrier. The guest comes from diamond-cubic Si. A relaxation volume is by how much the defect would swell the crystal at a fixed shape (which the bulk modulus also assumes), and directions are on the conventional cell's three axes.", "known_errors": "Against measurements, the main method's activation energies, by the lower of both routes, were 24% off on average (0.28 eV, and at worst 56% too low, for Ni in Zr) for 5 fast diffusers in Ti and Zr. Differences between guests in one host were off by 0.26 eV, which is 26% of their mean size, and 6 of the 6 over 0.3 eV had the right sign. That misses our mark for the values. The barrier wasn't checked apart from the other terms. In tests, a final mesh 1.6 times as dense moved 9 barriers by 0.01 eV on average (0.4% of their size, and 0.03 eV at most), and 21 vacancies' formation energies by 0.03 eV on average (1.4% of their size, and 0.13 eV at most). Cells of twice the size moved 14 barriers by 0.09 eV on average (3.0% of their size, and 0.39 eV at most), and 12 vacancies' formation energies by 0.07 eV on average (2.3% of their size, and 0.29 eV at most). VASP in our DFT code's place moved 7 barriers by 0.01 eV on average (0.3% of their size, and 0.02 eV at most), and 4 vacancies' formation energies by 0.01 eV on average (0.3% of their size, and 0.02 eV at most). The search can miss a lower path or form. Of 53 routes that a test searched again, twice as hard and with other potentials, 4 ended with a saddle or a resting form over 0.1 eV lower, and 2 with one that much higher, by up to 23% of the barrier. ", "host": {"name": "Zr", "structure": "hexagonal close-packed", "space_group": "P6_3/mmc (194)", "r²SCAN lattice constants, Å": [3.245, 3.245, 5.155], "r²SCAN bulk modulus, GPa": 95, "supercell": "96 sites, at least 12.98 Å from their images"}, "values": {"migration barrier, eV": {"r²SCAN": 0.62, "PBEsol": 0.4, "RPBE": 0.6, "optB86b-vdW": 0.48}, "solution energy, eV": {"r²SCAN": 0.22, "PBEsol": 0.23, "RPBE": 0.26, "optB86b-vdW": 0.33}, "highest saddle over the guest's own element, eV": {"r²SCAN": 0.84, "PBEsol": 0.63, "RPBE": 0.86, "optB86b-vdW": 0.81}, "highest saddle over the guest on a host's site, eV": {"r²SCAN": 1.79, "PBEsol": 1.86, "RPBE": 1.74, "optB86b-vdW": 1.88}, "directions": "That barrier is for travel within the (0 0 1) plane or any equivalent.", "migration barrier in all three dimensions, eV": {"r²SCAN": 0.77, "PBEsol": 0.65, "RPBE": 0.87, "optB86b-vdW": 0.71}, "agreement": "r²SCAN, PBEsol, RPBE and optB86b-vdW put the migration barrier from 0.40 to 0.62 eV, a spread of 35% of r²SCAN's value."}, "rates": {"about": "Each is log₁₀ of a rate in s⁻¹, as ν exp(−E/kT) with that functional's energy. ν is 3.6 THz, the frequency in a sine-shaped well of the limiting hop's r²SCAN height, length and mass. That leaves out the entropy and the number of equivalent hops, which can add two or more decades, and an error of 0.1 eV is 0.75 decades at 400 °C.", "one interstitial's passages over the highest saddle": {"100 °C": {"r²SCAN": 4.2, "PBEsol": 7.1, "RPBE": 4.4, "optB86b-vdW": 6.1}, "400 °C": {"r²SCAN": 7.9, "PBEsol": 9.6, "RPBE": 8.0, "optB86b-vdW": 9.0}, "800 °C": {"r²SCAN": 9.6, "PBEsol": 10.7, "RPBE": 9.7, "optB86b-vdW": 10.3}}}, "the lowest form, in r²SCAN": {"form": "The guest lies off the sites, 1.99 Å from the nearest.", "guest's nearest atoms' distances, Å": {"Zr": [2.51, 2.51, 2.58, 2.58, 2.66, 2.66]}, "guest's moment, μB": 0.0, "relaxation volume, Å³": 20.3, "atoms around the guest (x y z from it, Å)": "Zr 0.30 -1.79 1.73; Zr -1.70 -0.63 -1.73; Zr -1.48 1.49 1.50; Zr 2.03 -0.54 -1.50; Zr 1.85 1.34 1.36; Zr 0.24 2.27 -1.36; Zr -2.86 -1.42 1.16; Zr 0.20 -3.19 -1.16"}, "the highest saddle, in r²SCAN": {"on a hop in which": "the guest moves 1.41 Å and an atom of Zr moves 1.4 Å", "guest's nearest atoms' distances, Å": {"Zr": [2.55, 2.66, 2.66, 2.78, 2.84, 2.97, 2.97, 2.98]}, "guest's moment, μB": 0.0, "relaxation volume, Å³": 14.4, "atoms around the guest (x y z from it, Å)": "Zr -2.15 -0.97 0.97; Zr 0.97 1.00 -2.26; Zr 2.59 -0.20 0.57; Zr 0.83 2.60 0.51; Zr -0.74 -2.00 -1.88; Zr 0.56 0.53 2.87; Zr 0.71 -2.78 0.78; Zr -2.23 0.77 -1.82; Zr -2.30 2.44 0.74"}, "path": {"about": "Energies here are r²SCAN's with the quicker settings, over form A, which is the lowest with the final ones. These hops can be repeated without end, and each round advances the guest by 3.24 Å along [1 1 0] on average.", "forms": {"A": {"energy, eV": 0.0, "form": "The guest lies off the sites, 1.99 Å from the nearest."}, "B": {"energy, eV": 0.61, "form": "The guest lies off the sites, 0.97 Å from the nearest. Empty or shared site: Zr (1.0 Å from the guest). An atom of Zr (2.5 Å from the guest) lies off the sites, 2.52 Å from an atom of Zr."}}, "hops": [{"from": "A", "to": "B", "in which": "the guest moves 1.41 Å and an atom of Zr moves 1.4 Å", "top, eV": 0.62}, {"from": "B", "to": "A", "in which": "the guest moves 1.41 Å and an atom of Zr moves 1.4 Å", "top, eV": 0.62}, {"from": "A", "to": "A", "in which": "the guest moves 0.86 Å", "top, eV": 0.0}]}, "run_times": ["r²SCAN relaxation of the perfect supercell, in our DFT code (96 atoms): 91 s on 16 vCPUs (AMD EPYC).", "r²SCAN single points at the full cutoff, on the fine mesh with a search for lower electronic states, and on the coarse mesh, in our DFT code, 5 runs (96 to 97 atoms): 557 to 2,014 s each on 16 vCPUs (AMD EPYC, Intel Xeon).", "single points in PBEsol, RPBE, optB86b-vdW, in our DFT code, 2 runs (96 to 97 atoms): 147 to 1,050 s each on 8 vCPUs (AMD EPYC, Intel Xeon).", "relaxations of a reference crystal or molecule in each functional, in our DFT code, 4 runs (2 to 8 atoms): 5 to 13 s each on 8 vCPUs (AMD EPYC).", "a search for forms and paths with the learned potential PET-MAD-S 1.6, which only proposes structures (97 atoms): 415 s on 8 vCPUs (Intel Xeon).", "a stretch of the search for the lowest path, which is many r²SCAN relaxations and elastic bands, in our DFT code, 4 runs (97 atoms): 1,392 to 3,391 s each on 16 vCPUs (AMD EPYC, Intel Xeon)."]}